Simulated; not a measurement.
{"formula": "BaMn2O(PO4)2", "space_group": "C2", "property": "electric field gradients and quadrupole couplings", "method": {"name": "r²SCAN+U (U = 1.7 eV on Mn)", "program": "dft", "known_error": "In our tests on 74 crystals, none a known magnet or with a U, 83 quadrupole couplings lay typically 10% from the measured ones, but small ones can be far off, and in four salts with nearly degenerate d orbitals Fe's Mössbauer splittings were mostly 1.6 to 3 times too large."}, "notes": ["The gradients are for atoms at rest. Vzz is the tensor's principal value of largest size. A coupling is the size of eQVzz/h, for the isotope's tabulated quadrupole moment Q (Stone, IAEA, INDC(NDS)-0833, 2021). A site's number counts its element's sites in the structure's order.", "The gradients are those of the magnetic state, whose order, uneven filling of the orbitals or slight distortion can give a site a gradient or an asymmetry that the structure's symmetry forbids. Where it makes a site's atoms differ, the largest is given. An NQR line leaves out the hyperfine field of that order, which would split it.", "The remaining notes are on the crystal's structure and ground state.", "In our tests on oxides, the gap in r²SCAN with a U missed measured ones by 0.5 eV on average, and was about as often too wide as too narrow.", "r²SCAN+U can choose the wrong magnetic order, or give one to a crystal that really has none."], "caution": "Some of these results are doubtful; see the notes after them.", "values": {"sites": {"Ba": {"Vzz_1e21_V_per_m2": -11.0, "asymmetry": 0.24, "isotope": "137Ba", "quadrupole_coupling_size_MHz": 62.7, "highest_NQR_line_MHz": 31.6}, "Mn": {"Vzz_1e21_V_per_m2": 3.06, "asymmetry": 0.21, "Vzz_axis": "at 77° to its shortest bond (to O)", "isotope": "55Mn", "quadrupole_coupling_size_MHz": 24.4, "highest_NQR_line_MHz": 7.26}, "P": {"Vzz_1e21_V_per_m2": -2.26, "asymmetry": 0.73}, "O1": {"Vzz_1e21_V_per_m2": -11.2, "asymmetry": 0.4, "isotope": "17O", "quadrupole_coupling_size_MHz": 6.95, "highest_NQR_line_MHz": 2.02}, "O2": {"Vzz_1e21_V_per_m2": 8.11, "asymmetry": 0.51, "isotope": "17O", "quadrupole_coupling_size_MHz": 5.02, "highest_NQR_line_MHz": 1.44}, "O3": {"Vzz_1e21_V_per_m2": -7.85, "asymmetry": 1.0, "isotope": "17O", "quadrupole_coupling_size_MHz": 4.86, "highest_NQR_line_MHz": 1.29}, "O4": {"Vzz_1e21_V_per_m2": 9.38, "asymmetry": 0.63, "isotope": "17O", "quadrupole_coupling_size_MHz": 5.81, "highest_NQR_line_MHz": 1.63}, "O5": {"Vzz_1e21_V_per_m2": 7.21, "asymmetry": 0.17, "isotope": "17O", "quadrupole_coupling_size_MHz": 4.46, "highest_NQR_line_MHz": 1.33}}}, "structure": {"cell": {"a": 8.943, "b": 4.941, "c": 8.475, "beta": 94.86}, "sites": [["Ba", "2a", 0, 0, 0], ["Mn", "4c", 0.1455, 0.4988, 0.6188], ["P", "4c", 0.166, 0.482, 0.2549], ["O", "2b", 0, 0.6784, 0.5], ["O", "4c", 0.006, 0.4436, 0.7854], ["O", "4c", 0.2125, 0.3467, 0.4187], ["O", "4c", 0.2011, 0.7869, 0.2566], ["O", "4c", 0.2524, 0.8303, 0.8668]], "relaxed_in": "r²SCAN+U (U = 1.7 eV on Mn)", "starting_structure": "a calculated one from the Materials Project"}, "ground_state": {"method": "r²SCAN+U", "program": "dft", "energy_above_hull_meV_per_atom": 30, "magnetic_order": "ferromagnetic", "kind_of_order_is_decided_in_this_method": false}, "notes_on_the_results": {"notes": ["By Löwdin's projections, Mn's d orbitals hold 5.01 electrons, and dxy + dx²−y² − (dxz + dyz)/2 − dz² is −0.23, with z along the axis of Vzz. These counts move charge from anions to cations, so they compare only between sites with like neighbours, and to about 0.03 electron. A positive imbalance makes Vzz more positive, but uneven p orbitals, which aren't counted, often outweigh it.", "Where the asymmetry is near 1, Vzz's sign and axis say little.", "The remaining notes are on the crystal's structure and ground state.", "The magnetic order is undecided, since the lowest states are too close to rank with confidence.", "The electrons with a U may settle in several states, and this is the lowest that a search found in this cell."]}, "run_times": {"this_property": ["r²SCAN+U single point with electric field gradients (14 atoms, 256 k-points, spin-polarised): 40 s on 16 vCPUs (AMD EPYC).", "r²SCAN+U single point (14 atoms, 256 k-points, spin-polarised): 34 s on 16 vCPUs (AMD EPYC).", "Together these used 20 vCPU-minutes."]}}